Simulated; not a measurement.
{"formula": "Sc6IrGa2", "space_group": "Immm", "property": "orbital make-up of the electronic states", "method": {"name": "r²SCAN, with Löwdin's projections of the states", "program": "our DFT code", "known_error": "In our tests on 61 crystals, our DFT code and VASP agreed within 0.05 eV on a centre and 1 point on a share nine times in ten, but another choice of orbitals often changes a share by 10 to 60% of itself, and typically moves a centre by 0.1 eV, or by 0.3 for an early metal's d and 0.7 for a metal's p."}, "notes": ["Our DFT code projects the states on free atoms' orbitals, made orthogonal by Löwdin's method, and our own script averages over energy, so counts and shares are approximate.", "A shell's centre is the mean energy of the middle 80% of its filled states, over all its element's atoms, and its marks are the means around their 10% and 90% points. Its count includes its share of the bonds, so a formally empty shell has one too.", "Energies are from the Fermi level, and states are counted down to −12 eV, or −17 for Sc 3d, Ga 4s and Ga 4p. A shell may have gaps between its marks, so its centre is a mean and needn't be a level. Weight in a distant band can pull a mark far out, and the centre too.", "Densities of states are of both spins, and are converged to about 5%, except beside narrow peaks and in dips. Those at the Fermi level are averaged over about 0.1 eV, so beside a steep edge they take in its tail.", "The rest of the states lies in shells that aren't named, such as most elements' outer s, or in no orbital, as between the atoms. Most metals' empty p shells aren't projected on, so their neighbours' counts and shares take in part of that weight.", "The d shell of Sc is wide enough to take in part of the neighbours' states, so its weight in the filled states and at the Fermi level can be too high.", "These states are calculated without spin–orbit coupling, which would split Ir 5d."], "caution": "The crystal's structure or ground state is in some doubt; see the notes after the results.", "structure": {"cell": {"a": 8.87, "b": 9.017, "c": 9.186}, "sites": [["Sc", "8l", 0, 0.3295, 0.2793], ["Sc", "8m", 0.1749, 0, 0.2592], ["Sc", "8n", 0.1856, 0.2627, 0], ["Ir", "2a", 0, 0, 0], ["Ir", "2d", 0.5, 0, 0.5], ["Ga", "4e", 0.3502, 0, 0], ["Ga", "4h", 0, 0.1349, 0.5]], "relaxed_in": "r²SCAN", "starting_structure": "a calculated one from the Alexandria database"}, "values": {"filled_shells": {"Sc 3d": {"electrons_per_atom": 1.8, "centre_eV": -1.32, "lower_mark_eV": -3.7, "upper_mark_eV": -0.2}, "Ir 5d": {"electrons_per_atom": 8.1, "centre_eV": -2.76, "lower_mark_eV": -3.3, "upper_mark_eV": -2.0}, "Ga 4s": {"electrons_per_atom": 1.2, "centre_eV": -6.42, "lower_mark_eV": -8.3, "upper_mark_eV": -2.7}, "Ga 4p": {"electrons_per_atom": 2.7, "centre_eV": -2.13, "lower_mark_eV": -5.3, "upper_mark_eV": -0.4}}, "states_at_the_fermi_level_per_eV_per_atom": 0.5, "mean_states_per_eV_per_atom_in_ranges_from_the_fermi_level": {"−1.5 to 0 eV": 0.86, "−0.3 to 0 eV": 0.8, "0 to 0.3 eV": 0.48, "0 to 1.5 eV": 0.94}, "shares_at_the_fermi_level_percent": {"Sc 3d": 68, "Ga 4p": 18, "Ir 5d": 2, "Ga 4s": 1, "the rest": 11}, "states_at_the_fermi_level_per_eV_per_atom_of_its_element": {"Sc 3d": 0.51, "Ir 5d": 0.094, "Ga 4s": 0.017, "Ga 4p": 0.41}}, "ground_state": {"method": "r²SCAN", "program": "our DFT code", "energy_above_hull_meV_per_atom": 76, "magnetic_order": "ferromagnetic", "kind_of_order_is_decided_in_this_method": false}, "notes_on_the_results": {"notes": ["Within 1.5 eV of the Fermi level the density of states, per eV and atom and averaged over about 0.1 eV, is highest (1.60) at +1.40 eV. Within 1.5 eV of the Fermi level it is lowest (0.43) at +0.30 eV.", "The remaining notes are on the crystal's structure and ground state.", "DFT often gives a metal weak moments that the real one lacks, so this one's may not be real."]}, "run_times": {"this_property": ["Our DFT code, r²SCAN single point with density of states (18 atoms, 6×6×6 k-mesh, 11×11×11 k-mesh for the density of states, spin-polarised): 5.2 min on 16 vCPUs (Intel Xeon)."]}}